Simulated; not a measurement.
{"material": "amorphous Ti₆₆La₃₄ oxide", "family": "amorphous high-κ oxides", "design": {"base": "Ti", "second": "La", "second_percent": 34, "third": null, "third_percent": 0, "fourth": null, "fourth_percent": 0, "nitrogen": 0}, "nominal_atomic_percent": {"La": 12.01, "O": 64.66, "Ti": 23.32}, "method": "One cell of this glass, which learned potentials quenched from the melt and DFT then relaxed. One cell's values scatter about the glass's. Springs kept the hot anions from pairing. So fast a quench leaves more disorder than a real glass has, and the composition may really crystallise or unmix. VASP then calculated the cells in r²SCAN+rVV10 at one k-point, without spin. A learned potential proposes how the ions follow a strain or a field, and directions in which it slides are pinned. That can leave one cell's modulus a fifth too high. The moduli are Voigt's averages, an upper bound. Neighbours are counted within 1.32 times the cation's usual distance to its three nearest anions, and their means are over the cations. The mean bond length averages each kind of bond's median. The formation energy is from the elements' crystals and molecules, with no correction. The electrons' responses are plain r²SCAN's. The spectrum is of independent electrons on a finer mesh, with the empty bands raised by HSE06's shift. Tauc's line is fitted where α is 30,000 to 200,000 per cm, and no gap is given where it ends well below the cells' lowest transitions. The index is at 633 nm, from ε∞ in a finite field, with that spectrum's dispersion.", "check_against_measurements": {"summary": "Against measurements on dense films and bulk glasses of oxides and oxynitrides, this method's mean error, and its root-mean-square error in a change, were: density 1% low and 5% (45 cases); Young's modulus 18% low and 21% (29 cases); index 1% high and 3% (34 cases); dielectric constant κ 3% low and 37% (76 cases); Tauc gap 13% low and 23% (31 cases, and 1 with no value). Over amorphous materials of all sorts, they were 1% high and 2% for 50 bond lengths, and 1% high and 13% for 53 coordination numbers. No formation energy or thermal conductivity was compared.", "properties": {"density": {"bar": "met", "least_change_taken_as_resolved": "12%"}, "Young's modulus": {"bar": "missed, with an error in a change of 21% (23% among films), against a bar of 11% and 64% for predicting no change", "least_change_taken_as_resolved": "26%"}, "refractive index": {"bar": "missed, with an error in a change of 4.1% among films, against a bar of 3.5% and 19% for predicting no change", "least_change_taken_as_resolved": "7%"}, "dielectric constant κ": {"bar": "missed, with an error in a change of 37% (45% among films), against a bar of 15% and 90% for predicting no change", "least_change_taken_as_resolved": "57%"}, "Tauc gap": {"bar": "missed, with an error in a change of 23%, against a bar of 9% and 39% for predicting no change", "least_change_taken_as_resolved": "26%"}, "mean bond length": {"bar": "missed, with an error in a change of 2.7% among films, against a bar of 2% and 22% for predicting no change", "least_change_taken_as_resolved": "4%"}, "mean coordination number": {"bar": "missed, with an error in a change of 13% (15% among films), against a bar of 10% and 69% for predicting no change", "least_change_taken_as_resolved": "17%"}}}, "known_limit": "In the comparison with measurements, five of nine films with much La or Zr had a calculated κ of 1.6 to 1.8 times the measured one, though two of LaLuO₃ had a third too little. So a rise in κ that comes from adding either may not be real.", "atoms_in_the_cell": {"La": 12, "O": 64, "Ti": 23}, "density_g_per_cm3": 4.94, "youngs_modulus_gpa": 114.16, "mean_coordination": 6.457, "mean_bond_length_angstrom": 2.168, "formation_energy_ev_per_atom": -3.536, "static_dielectric_constant": 27.578, "refractive_index": 2.254, "tauc_gap_ev": 4.201, "bulk_modulus_gpa": 113.955, "shear_modulus_gpa": 42.82, "electronic_dielectric_constant": 4.833, "hse06_gap_between_levels_at_gamma_ev": 4.157, "failures": [], "structure_from_the_learned_potential": {"cubic_cell_side_angstrom": 10.849, "positions_angstrom": {"La": [[7.804, 5.464, 4.959], [6.105, 1.204, 5.442], [9.792, 1.207, 3.607], [6.169, 3.176, 10.49], [5.603, 6.828, 9.705], [2.494, 1.61, 0.327], [9.952, 8.34, 3.904], [4.585, 4.2, 3.367], [1.989, 4.775, 8.504], [5.379, 8.129, 3.004], [2.209, 8.503, 8.736], [5.699, 10.332, 9.376]], "O": [[8.708, 7.473, 5.63], [8.595, 1.786, 6.002], [2.262, 4.271, 4.833], [5.827, 2.754, 1.872], [0.835, 5.596, 1.769], [1.926, 0.072, 4.576], [9.645, 3.524, 1.703], [1.532, 10.261, 10.33], [3.503, 1.971, 3.804], [0.268, 3.347, 7.681], [7.333, 8.863, 10.198], [4.463, 10.406, 4.46], [9.473, 10.053, 10.516], [6.234, 7.195, 1.047], [1.664, 10.496, 7.365], [7.309, 1.075, 0.266], [9.083, 7.417, 0.564], [3.907, 3.877, 7.447], [6.075, 5.929, 6.605], [7.787, 0.528, 8.511], [8.687, 4.458, 7.197], [5.866, 2.361, 7.626], [6.491, 9.868, 1.68], [4.012, 4.827, 10.34], [6.524, 5.597, 3.014], [3.436, 6.265, 2.022], [8.202, 6.746, 8.775], [7.383, 10.249, 6.047], [6.115, 8.036, 5.179], [6.559, 4.642, 8.749], [4.488, 0.232, 7.258], [10.138, 5.191, 10.006], [8.793, 2.962, 9.727], [2.757, 1.76, 6.377], [3.04, 8.892, 2.714], [1.223, 7.084, 3.985], [7.321, 1.066, 3.374], [9.901, 10.322, 5.277], [0.337, 1.883, 5.692], [1.366, 0.213, 1.994], [0.667, 8.276, 1.378], [1.405, 6.314, 6.8], [7.588, 5.094, 0.181], [4.49, 1.556, 9.752], [9.517, 10.093, 2.201], [7.934, 8.059, 2.747], [4.352, 0.485, 1.753], [10.224, 0.827, 8.143], [0.741, 2.784, 3.251], [6.0, 8.354, 7.73], [6.021, 3.637, 5.301], [9.286, 5.857, 2.988], [8.921, 9.151, 7.713], [3.917, 6.452, 4.977], [1.318, 3.735, 10.698], [9.85, 4.047, 4.743], [3.854, 6.641, 7.982], [2.236, 2.107, 8.785], [1.825, 6.466, 10.362], [3.127, 3.557, 1.678], [10.617, 1.517, 0.075], [3.346, 8.717, 6.414], [4.182, 8.737, 9.871], [10.765, 7.876, 9.487]], "Ti": [[8.931, 8.389, 9.367], [7.367, 8.482, 6.451], [4.714, 7.349, 6.553], [10.329, 3.32, 10.846], [7.669, 6.224, 1.606], [2.675, 4.975, 0.724], [0.353, 10.139, 0.771], [3.229, 0.003, 3.18], [2.158, 6.066, 5.249], [6.293, 0.958, 1.895], [1.07, 1.465, 7.494], [10.57, 4.53, 2.891], [1.94, 2.417, 4.627], [0.022, 6.716, 0.053], [3.016, 10.484, 6.064], [8.113, 9.158, 1.231], [8.434, 4.975, 8.979], [9.814, 3.187, 6.376], [8.896, 0.96, 9.797], [4.016, 1.95, 7.943], [5.654, 4.178, 7.084], [9.082, 0.032, 6.807], [2.047, 7.445, 2.345]]}}, "structure_relaxed_by_dft": {"cubic_cell_side_angstrom": 10.842, "positions_angstrom": {"La": [[7.796, 5.451, 4.952], [6.113, 1.207, 5.444], [9.796, 1.203, 3.604], [6.138, 3.189, 10.501], [5.628, 6.816, 9.68], [2.488, 1.614, 0.337], [9.932, 8.333, 3.891], [4.562, 4.217, 3.385], [1.994, 4.766, 8.497], [5.366, 8.114, 2.992], [2.217, 8.48, 8.728], [5.688, 10.326, 9.392]], "O": [[8.696, 7.464, 5.621], [8.596, 1.76, 5.987], [2.243, 4.275, 4.865], [5.838, 2.761, 1.897], [0.817, 5.609, 1.764], [1.933, 0.114, 4.57], [9.657, 3.523, 1.682], [1.534, 10.252, 10.318], [3.522, 1.993, 3.817], [0.266, 3.349, 7.666], [7.336, 8.847, 10.189], [4.467, 10.41, 4.464], [9.45, 10.047, 10.505], [6.251, 7.205, 1.033], [1.645, 10.492, 7.344], [7.296, 1.089, 0.25], [9.093, 7.402, 0.569], [3.92, 3.866, 7.461], [6.068, 5.923, 6.619], [7.771, 0.508, 8.5], [8.654, 4.43, 7.189], [5.867, 2.346, 7.619], [6.485, 9.87, 1.678], [4.041, 4.834, 10.345], [6.494, 5.608, 3.012], [3.428, 6.272, 2.019], [8.209, 6.734, 8.758], [7.386, 10.233, 6.025], [6.097, 8.017, 5.173], [6.57, 4.629, 8.745], [4.469, 0.227, 7.269], [10.135, 5.179, 10.0], [8.806, 2.953, 9.707], [2.757, 1.768, 6.38], [3.041, 8.899, 2.731], [1.216, 7.09, 3.989], [7.346, 1.066, 3.372], [9.914, 10.303, 5.271], [0.337, 1.883, 5.687], [1.366, 0.231, 1.994], [0.68, 8.285, 1.368], [1.387, 6.331, 6.824], [7.587, 5.097, 0.172], [4.481, 1.566, 9.749], [9.506, 10.072, 2.197], [7.918, 8.039, 2.736], [4.346, 0.509, 1.752], [10.205, 0.836, 8.138], [0.751, 2.809, 3.249], [5.985, 8.355, 7.722], [6.019, 3.634, 5.292], [9.256, 5.835, 2.973], [8.921, 9.135, 7.695], [3.901, 6.446, 4.979], [1.327, 3.729, 10.697], [9.827, 4.03, 4.731], [3.845, 6.632, 7.977], [2.221, 2.099, 8.782], [1.82, 6.44, 10.347], [3.136, 3.562, 1.675], [10.61, 1.487, 0.096], [3.338, 8.709, 6.396], [4.182, 8.726, 9.86], [10.763, 7.877, 9.49]], "Ti": [[8.938, 8.368, 9.343], [7.353, 8.469, 6.439], [4.703, 7.353, 6.548], [10.338, 3.298, 10.829], [7.658, 6.206, 1.619], [2.696, 4.985, 0.719], [0.346, 10.161, 0.76], [3.245, 0.02, 3.184], [2.14, 6.074, 5.267], [6.305, 0.971, 1.895], [1.057, 1.47, 7.488], [10.569, 4.523, 2.885], [1.946, 2.414, 4.634], [0.011, 6.706, 0.066], [3.006, 10.483, 6.066], [8.099, 9.144, 1.219], [8.44, 4.95, 8.976], [9.795, 3.177, 6.364], [8.888, 0.957, 9.768], [4.009, 1.947, 7.948], [5.669, 4.166, 7.082], [9.082, 0.015, 6.787], [2.042, 7.463, 2.353]]}}, "run_times": ["melt and quench on the learned potential PET-MAD-S 1.6 (with VASP's single points, to correct its pressure), 6 runs (99 to 102 atoms): 6,463 to 9,199 s each on 4 vCPUs (AMD EPYC).", "r²SCAN+rVV10 relaxation in VASP, 6 runs (99 to 102 atoms): 442 to 1,489 s each on 16 vCPUs (AMD EPYC, Intel Xeon).", "r²SCAN response to a field in VASP, 4 runs (99 to 102 atoms): 1,563 to 3,295 s each on 16 vCPUs (AMD EPYC, Intel Xeon).", "r²SCAN response to a field in VASP (again, by damped steps, as the Born charges had missed their sum rule) (99 atoms): 4,267 s on 16 vCPUs (AMD EPYC).", "r²SCAN+rVV10 force constants in VASP, 4 runs (99 to 102 atoms): 864 to 1,330 s each on 16 vCPUs (AMD EPYC, Intel Xeon).", "r²SCAN+rVV10 elastic constants in VASP, 6 runs (99 to 102 atoms): 1,382 to 2,035 s each on 16 vCPUs (AMD EPYC, Intel Xeon).", "HSE06 levels in VASP, 4 runs (99 to 102 atoms): 308 to 578 s each on 16 vCPUs (AMD EPYC, Intel Xeon).", "r²SCAN optical spectrum in VASP, 4 runs (99 to 102 atoms): 1,094 to 2,022 s each on 16 vCPUs (AMD EPYC)."]}